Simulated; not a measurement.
{"material": "amorphous Al₀.₈Ti₀.₂O₁.₆ on 4H-SiC", "family": "amorphous insulators on GaN and silicon carbide", "design": {"channel": "4H-SiC", "host": "Al", "guest": "Ti", "share": 0.2, "nitrogen": 0}, "what": "one cell of amorphous Al₀.₈Ti₀.₂O₁.₆", "formula": "Al36Ti9O72", "method": "Quenched from the melt with the learned potential PET-MAD, which also gave the vibrations, and relaxed with its cell in r²SCAN (our DFT code). The gap with vibrations is from one snapshot, so its difference from the gap at rest is noisy. A gap is at Γ. It passes over one filled level for every 20 anions, and up to as many empty ones that are spread over fewer than ten atoms. Our DFT code is version 0.2.0, and VASP is version 6.6.1, in our patched build r10. PET-MAD gives forces in two ways, as the gradient of its energy and by a quicker direct prediction, which needn't agree with it. This cell was quenched with the gradient, and the glasses in the method's own check against measurements with the direct forces. The optical permittivity is from r²SCAN in VASP.", "check_against_measurements": {"summary": "Barriers for holes were compared with 18 photoemission values from three groups, mostly of simple oxides on GaN. A change of insulator within one group's values was 0.63 eV off, against 1.03 eV for predicting no change, but among the metal oxides alone it was hardly better than predicting no change. Barriers for electrons failed the same check (1.6 eV off, no better than no change), and oxynitrides, the interface's own dipole and the other properties are unchecked.", "properties": {"barrier for holes": {"bar": "missed, with an error in a change of 0.63 eV, where 0.5 was allowed and predicting no change gives 1.03", "least_change_taken_as_resolved": "0.65 eV"}}, "failed": {"barrier for electrons": "an error in a change of 1.63 eV, against a bar of 0.50 and 1.60 for predicting no change"}}, "known_limit": "Against 12 measured cases on GaN and SiC, ten of this method's conduction edges were within about 0.8 eV, as often high as low. MgO's was about 3 eV too low, and that of an oxide of Al and Ti 1.5 eV too high. So a change in the barrier for electrons between insulators was no better than predicting none.", "caveats": ["By our own rule, a cell is partly crystallised if its cations' strongest Bragg peak is over half a perfect crystal's. Glassy ones have 0.15 to 0.4 of it, and some lie between.", "The hybrid's gaps of these glasses can miss those of real films by about 2 eV either way. Silica's is 9.9 eV against a measured 8.9 (Afanas'ev and Stesmans, 2000), and MgO's barriers on GaN are 2.3 eV for holes and 0.1 for electrons, against a measured 1.2 and 2.8 (Supardan and colleagues, 2019)."], "quench_ps": 13.8, "partly_crystallised": false, "density_g_cm3": 3.068, "optical_permittivity_zz": 3.031, "gap_ev": {"r2scan": 4.195, "hse06": 5.576, "dielectric_dependent_pbe0": 7.207, "dielectric_dependent_pbe0_with_vibrations": 6.608}, "cations": {"Al": {"anions_around": 4.472, "median_bond_angstrom": 1.809}, "Ti": {"anions_around": 5.222, "median_bond_angstrom": 1.896}}, "largest_force_left_ev_angstrom": 0.037, "structure_from_learned_potential": {"lattice_angstrom": [[11.208, 0.0, 0.0], [0.0, 11.208, 0.0], [0.0, 0.0, 11.208]], "sites_fractional": [["O", 0.2281, 0.49, 0.0315], ["O", 0.7767, 0.925, 0.1599], ["O", 0.2496, 0.6303, 0.3539], ["O", 0.7457, 0.5887, 0.3861], ["Al", 0.5887, 0.4043, 0.0787], ["O", 0.6033, 0.5407, 0.5816], ["O", 0.8779, 0.9839, 0.654], ["Al", 0.7135, 0.7156, 0.8831], ["Al", 0.722, 0.2289, 0.8672], ["Al", 0.8134, 0.2784, 0.1555], ["O", 0.9688, 0.6845, 0.618], ["Al", 0.8254, 0.3103, 0.586], ["Al", 0.8218, 0.4657, 0.9772], ["O", 0.1397, 0.9909, 0.5101], ["Al", 0.5007, 0.945, 0.6187], ["O", 0.7985, 0.8206, 0.8139], ["Al", 0.1709, 0.2244, 0.8078], ["Al", 0.8421, 0.025, 0.0453], ["Al", 0.0875, 0.8552, 0.0897], ["Al", 0.4537, 0.3069, 0.8551], ["O", 0.8758, 0.3124, 0.0112], ["O", 0.9594, 0.2216, 0.5713], ["O", 0.681, 0.374, 0.9281], ["O", 0.2268, 0.2262, 0.5212], ["Al", 0.4406, 0.3936, 0.3177], ["Al", 0.6075, 0.6914, 0.5394], ["O", 0.4176, 0.7622, 0.9545], ["O", 0.0431, 0.8167, 0.2319], ["O", 0.7424, 0.4908, 0.1115], ["O", 0.3782, 0.0619, 0.9447], ["O", 0.3038, 0.8202, 0.7862], ["Al", 0.2675, 0.8122, 0.9514], ["O", 0.0828, 0.3313, 0.3715], ["Ti", 0.0417, 0.9486, 0.3641], ["Ti", 0.4146, 0.7426, 0.2986], ["O", 0.9824, 0.5745, 0.3883], ["Al", 0.6092, 0.5168, 0.86], ["Al", 0.246, 0.0861, 0.5776], ["O", 0.4836, 0.9537, 0.7808], ["O", 0.3222, 0.8616, 0.3631], ["O", 0.3078, 0.328, 0.7983], ["O", 0.565, 0.1877, 0.846], ["O", 0.1551, 0.2741, 0.9583], ["O", 0.6528, 0.2594, 0.1369], ["O", 0.9785, 0.9429, 0.0057], ["Al", 0.4596, 0.772, 0.788], ["Ti", 0.5895, 0.1845, 0.476], ["O", 0.1525, 0.5819, 0.7952], ["O", 0.5344, 0.5357, 0.002], ["O", 0.1893, 0.9537, 0.9079], ["O", 0.04, 0.8356, 0.758], ["O", 0.4522, 0.061, 0.1744], ["Ti", 0.2387, 0.8492, 0.4983], ["Al", 0.0435, 0.9611, 0.8556], ["Ti", 0.8625, 0.5982, 0.5055], ["O", 0.8896, 0.9746, 0.3856], ["Ti", 0.3172, 0.0509, 0.1011], ["O", 0.6555, 0.0862, 0.3211], ["O", 0.5789, 0.6706, 0.8101], ["O", 0.3495, 0.5261, 0.6545], ["O", 0.6124, 0.9833, 0.0105], ["Al", 0.0872, 0.6807, 0.323], ["Al", 0.0044, 0.4438, 0.2835], ["O", 0.5675, 0.4522, 0.2415], ["Al", 0.561, 0.1622, 0.2238], ["O", 0.7659, 0.5689, 0.8723], ["O", 0.2548, 0.1058, 0.7332], ["O", 0.1372, 0.7294, 0.9965], ["O", 0.5126, 0.7021, 0.4116], ["O", 0.1597, 0.4742, 0.5586], ["O", 0.2494, 0.1956, 0.1499], ["O", 0.6579, 0.7386, 0.0259], ["O", 0.9869, 0.496, 0.9701], ["O", 0.7587, 0.7392, 0.5679], ["Al", 0.2221, 0.4509, 0.7195], ["Al", 0.9156, 0.1285, 0.6977], ["Al", 0.6398, 0.87, 0.1072], ["Al", 0.5322, 0.0466, 0.9024], ["O", 0.0945, 0.5638, 0.2076], ["O", 0.7961, 0.1034, 0.9217], ["Al", 0.2803, 0.5635, 0.5044], ["Al", 0.0291, 0.3468, 0.013], ["O", 0.091, 0.7982, 0.4345], ["Al", 0.2532, 0.5455, 0.1906], ["O", 0.2458, 0.8981, 0.1068], ["Al", 0.7919, 0.0289, 0.28], ["O", 0.0518, 0.3322, 0.1648], ["O", 0.8648, 0.4579, 0.5773], ["O", 0.523, 0.8012, 0.1862], ["Al", 0.7229, 0.4907, 0.2698], ["Ti", 0.8719, 0.8253, 0.673], ["O", 0.8496, 0.3843, 0.273], ["Al", 0.3136, 0.9834, 0.8101], ["O", 0.4894, 0.2444, 0.3381], ["O", 0.0985, 0.0748, 0.2816], ["Ti", 0.1002, 0.3184, 0.5403], ["O", 0.105, 0.3355, 0.7176], ["O", 0.2302, 0.7083, 0.586], ["O", 0.86, 0.1288, 0.1731], ["O", 0.7242, 0.2652, 0.4809], ["Al", 0.1212, 0.5767, 0.9525], ["O", 0.3775, 0.6399, 0.164], ["O", 0.5239, 0.4208, 0.773], ["O", 0.0333, 0.1109, 0.8015], ["Al", 0.1077, 0.7022, 0.6942], ["O", 0.3512, 0.9691, 0.5757], ["Al", 0.5008, 0.6792, 0.0617], ["Al", 0.1272, 0.2255, 0.2543], ["O", 0.4381, 0.3219, 0.0147], ["O", 0.5951, 0.0445, 0.5567], ["O", 0.5144, 0.7899, 0.6295], ["Ti", 0.4857, 0.44, 0.6051], ["O", 0.3161, 0.4024, 0.219], ["O", 0.8005, 0.2408, 0.7286], ["O", 0.5015, 0.2787, 0.5761], ["O", 0.399, 0.4671, 0.4479], ["Al", 0.2859, 0.3387, 0.0647]]}, "structure_after_r2scan": {"lattice_angstrom": [[10.999, 0.115, 0.065], [0.115, 11.05, -0.297], [0.065, -0.297, 11.384]], "sites_fractional": [["O", 0.2252, 0.4899, 0.0339], ["O", 0.7827, 0.9132, 0.1617], ["O", 0.2464, 0.6335, 0.3582], ["O", 0.7317, 0.5976, 0.3985], ["Al", 0.5843, 0.4073, 0.0788], ["O", 0.6078, 0.5272, 0.5763], ["O", 0.8738, 0.9829, 0.6541], ["Al", 0.7126, 0.7132, 0.8786], ["Al", 0.7256, 0.2283, 0.8627], ["Al", 0.8115, 0.2788, 0.1557], ["O", 0.9729, 0.6787, 0.6276], ["Al", 0.8246, 0.3053, 0.5853], ["Al", 0.8208, 0.4683, 0.9841], ["O", 0.1422, 0.9969, 0.5163], ["Al", 0.5089, 0.9304, 0.6152], ["O", 0.7933, 0.8243, 0.8177], ["Al", 0.1723, 0.229, 0.806], ["Al", 0.8207, 0.0196, 0.0353], ["Al", 0.0795, 0.8598, 0.0956], ["Al", 0.4561, 0.3039, 0.8517], ["O", 0.8762, 0.3144, 0.0176], ["O", 0.962, 0.2128, 0.5697], ["O", 0.6805, 0.3725, 0.9331], ["O", 0.2284, 0.226, 0.5237], ["Al", 0.4373, 0.3955, 0.3177], ["Al", 0.6165, 0.6731, 0.5178], ["O", 0.4136, 0.7631, 0.95], ["O", 0.0454, 0.8219, 0.2378], ["O", 0.7384, 0.5018, 0.1169], ["O", 0.3932, 0.0534, 0.9445], ["O", 0.3013, 0.8182, 0.7835], ["Al", 0.2625, 0.8165, 0.9487], ["O", 0.083, 0.3361, 0.3741], ["Ti", 0.0454, 0.958, 0.3694], ["Ti", 0.4097, 0.7482, 0.2955], ["O", 0.9766, 0.5815, 0.3905], ["Al", 0.6096, 0.5116, 0.862], ["Al", 0.2565, 0.0882, 0.5816], ["O", 0.4955, 0.942, 0.7778], ["O", 0.309, 0.8689, 0.3583], ["O", 0.3089, 0.3338, 0.7975], ["O", 0.5698, 0.18, 0.8421], ["O", 0.1588, 0.2717, 0.9587], ["O", 0.6491, 0.2618, 0.1366], ["O", 0.9745, 0.9461, 0.0072], ["Al", 0.4592, 0.7616, 0.7775], ["Ti", 0.5856, 0.1738, 0.4719], ["O", 0.1532, 0.5856, 0.7995], ["O", 0.5291, 0.5361, 0.001], ["O", 0.1935, 0.9655, 0.9109], ["O", 0.0392, 0.843, 0.7635], ["O", 0.4568, 0.0548, 0.1672], ["Ti", 0.2352, 0.8481, 0.4979], ["Al", 0.0428, 0.972, 0.8641], ["Ti", 0.8681, 0.5971, 0.5158], ["O", 0.8907, 0.9904, 0.3866], ["Ti", 0.3189, 0.0482, 0.0941], ["O", 0.653, 0.0828, 0.3142], ["O", 0.5793, 0.661, 0.8067], ["O", 0.3531, 0.5309, 0.6602], ["O", 0.6416, 0.9886, 0.0118], ["Al", 0.0818, 0.687, 0.3269], ["Al", 0.0014, 0.4456, 0.2871], ["O", 0.5604, 0.4592, 0.2419], ["Al", 0.5604, 0.1625, 0.2206], ["O", 0.7687, 0.564, 0.875], ["O", 0.2665, 0.1078, 0.7359], ["O", 0.1312, 0.7339, 0.9956], ["O", 0.5049, 0.7019, 0.4058], ["O", 0.1611, 0.4759, 0.5644], ["O", 0.2521, 0.1965, 0.1463], ["O", 0.6514, 0.7417, 0.0183], ["O", 0.9871, 0.4963, 0.9745], ["O", 0.7616, 0.7352, 0.5753], ["Al", 0.2236, 0.4526, 0.7185], ["Al", 0.9198, 0.1282, 0.6964], ["Al", 0.6409, 0.8704, 0.1109], ["Al", 0.5495, 0.0383, 0.9002], ["O", 0.0883, 0.5659, 0.2118], ["O", 0.8056, 0.1031, 0.9093], ["Al", 0.2792, 0.566, 0.5075], ["Al", 0.031, 0.3481, 0.019], ["O", 0.0794, 0.8044, 0.4426], ["Al", 0.249, 0.549, 0.1906], ["O", 0.2412, 0.9007, 0.1049], ["Al", 0.7962, 0.0278, 0.2744], ["O", 0.052, 0.3314, 0.168], ["O", 0.8784, 0.4487, 0.5684], ["O", 0.5204, 0.8054, 0.1852], ["Al", 0.7159, 0.5007, 0.2727], ["Ti", 0.872, 0.8257, 0.6795], ["O", 0.8435, 0.3897, 0.2745], ["Al", 0.3206, 0.9829, 0.8107], ["O", 0.4856, 0.2453, 0.3363], ["O", 0.1044, 0.0787, 0.285], ["Ti", 0.0965, 0.3195, 0.5418], ["O", 0.104, 0.3377, 0.717], ["O", 0.2278, 0.7104, 0.5866], ["O", 0.8521, 0.1255, 0.1656], ["O", 0.7192, 0.2588, 0.4847], ["Al", 0.1207, 0.5776, 0.9535], ["O", 0.3676, 0.6484, 0.1601], ["O", 0.532, 0.4108, 0.7692], ["O", 0.0381, 0.1157, 0.7985], ["Al", 0.1134, 0.7068, 0.703], ["O", 0.3558, 0.9604, 0.5768], ["Al", 0.4938, 0.6847, 0.0575], ["Al", 0.1314, 0.2282, 0.2552], ["O", 0.4389, 0.3204, 0.0099], ["O", 0.5946, 0.0326, 0.5467], ["O", 0.5184, 0.773, 0.6224], ["Ti", 0.4857, 0.4337, 0.6057], ["O", 0.3144, 0.4055, 0.2177], ["O", 0.8024, 0.2457, 0.727], ["O", 0.4883, 0.2667, 0.5731], ["O", 0.398, 0.4659, 0.4521], ["Al", 0.2859, 0.3373, 0.0632]]}, "run_times": ["r²SCAN and HSE06 on the channel's crystal in our DFT code (8 atoms): 8 s on 16 vCPUs (Intel Xeon).", "melt and quench of the insulator on the channel with PET-MAD, 10 runs (284 atoms): 703 to 1,539 s each on 16 vCPUs (AMD EPYC, Intel Xeon).", "r²SCAN relaxation of the stack in our DFT code, 10 runs (380 atoms): 174 to 293 s each on 16 vCPUs (AMD EPYC, Intel Xeon).", "melt, quench and vibrations of the glass with PET-MAD, on its energy's gradient, 6 runs (117 atoms): 2,584 to 2,956 s each on 4 vCPUs (Intel Xeon).", "r²SCAN relaxation of the glass in our DFT code, 6 runs (117 atoms): 108 to 408 s each on 16 vCPUs (AMD EPYC, Intel Xeon).", "levels of the glass in our DFT code, once with HSE06 and twice with dielectric-dependent PBE0, 6 runs (117 atoms): 160 to 321 s each on 16 vCPUs (AMD EPYC, Intel Xeon)."]}